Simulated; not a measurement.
{"formula": "Li2PdP2O7", "space_group": "Imma", "property": "effective masses", "method": {"name": "r²SCAN without spin–orbit coupling or phonons, as the bare bands' conductivity masses, averaged over each edge's carriers at 300 K", "program": "The DFT code and BoltzTraP2 26.3.1"}, "notes": ["A carrier's mass is the harmonic mean over directions.", "The distance to the next band is the least at one k-point, among the states within 0.1 eV of the edge.", "Values are capped at 50 mₑ. A heavier mass is only rough, and the interpolation's noise can make it far too light.", "Coordinates of k are in the reciprocal axes of the conventional cell.", "The remaining notes are on the crystal's structure and ground state.", "In our tests on compounds of Rh, Ir, Pd, Pt or Au with oxygen or a halogen, the gap in r²SCAN was typically 30 to 50% narrower than HSE06's, which may itself be too wide."], "caution": "Some of these results are doubtful; see the notes after them.", "values": {"electron_mass_mₑ": 4.7, "electron_masses_by_direction_mₑ": {"along c": 2.9, "along a": 3.4, "along b": "over 50"}, "electron_density_of_states_mass_mₑ": 6.7, "effective_density_of_conduction_states_at_300_K_per_cm3": 4.4e+20, "conduction_bottom_at": "zone-boundary point k = (0, 0.5, 0.5)", "distance_to_the_next_conduction_band_eV": 0.24, "hole_mass_mₑ": 1.3, "hole_masses_by_direction_mₑ": {"along a": 0.44, "along c": "over 50", "along b": "over 50"}, "hole_density_of_states_mass_mₑ": 7.3, "effective_density_of_valence_states_at_300_K_per_cm3": 4.9e+20, "valence_top_at": "Γ", "distance_to_the_next_valence_band_eV": 0.69}, "structure": {"cell": {"a": 6.389, "b": 13.036, "c": 7.177}, "sites": [["Li", "8g", 0.25, 0.0212, 0.25], ["Pd", "4c", 0.25, 0.25, 0.25], ["P", "8h", 0, 0.1399, 0.5549], ["O", "4e", 0, 0.25, 0.6554], ["O", "8h", 0, 0.0585, 0.7018], ["O", "16j", 0.2003, 0.1352, 0.4351]], "relaxed_in": "r²SCAN", "starting_structure": "a calculated one from the Materials Project"}, "ground_state": {"method": "r²SCAN", "program": "dft", "energy_above_hull_meV_per_atom": 7, "magnetic_order": "none"}, "notes_on_the_results": {"notes": ["Electrons, whose edge lies at the zone-boundary point k = (0, 0.5, 0.5): 2.90 mₑ along c, 3.40 along a and 870 along b, with a harmonic mean of 4.69. Their density-of-states mass, with all bands and valleys, is 6.72 mₑ. At the edge's own wavevector, the next band lies 0.43 eV higher. Among the states within 0.1 eV of the edge, that vertical distance falls to about 0.24 eV.", "Holes, whose edge lies at Γ: 0.44 mₑ along a, 170 along c and 19000 along b, with a harmonic mean of 1.33. Their density-of-states mass, with all bands and valleys, is 7.29 mₑ. At the edge's own wavevector, the next band lies 0.77 eV lower. Among the states within 0.1 eV of the edge, that vertical distance falls to about 0.69 eV.", "HSE06 puts the valence top at zone-boundary point k = (0, 1, 0), so the holes' masses may differ from these.", "The gap of these bands, 1.30 eV, is well under HSE06's with spin–orbit coupling, 2.95, so their edges may be other states than the real ones, or have other shapes.", "The remaining notes are on the crystal's structure and ground state.", "The crystal lies 7 meV per atom above another structure of this formula, one built by analogy with a form of Na₂PdP₂O₇, in space group Imma too but with its atoms arranged differently."], "on_the_method": {"known_error": "We have no test on bands as narrow as its electrons', whose masses depend strongly on the functional, and whose real carriers often hop as small polarons."}}, "run_times": {"this_property": ["r²SCAN single point with band energies, 6 runs (24 atoms, 32 k-points): from 9 s (bands at 40 k-points) to 51 s (bands at 250 k-points) on 16 vCPUs (AMD EPYC), summing to 3.2 min.", "r²SCAN single point with band energies (24 atoms, 32 k-points, bands at 1 k-point): 11 s on 4 vCPUs (AMD EPYC).", "BoltzTraP2, band interpolation and Boltzmann transport (24 atoms, 3 bands, 727 irreducible k-points): 16 s on 4 vCPUs (AMD EPYC).", "Together these used 53 vCPU-minutes."]}}